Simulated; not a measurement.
{"formula": "CsTlSnCl6", "space_group": "P312", "property": "refractive index and optical absorption", "method": {"name": "r²SCAN+rVV10 by independent particles, moved to HSE06's gap, without excitons, local fields, phonons or spin–orbit coupling", "program": "dft", "known_error": "In our tests on 54 crystals with direct gaps over 1.2 eV, it missed the refractive index measured below the gap by 3% on average, while Abbe numbers were about a quarter too high, and absorption near the edge was often only half the measured."}, "notes": ["If p, d or f levels of Tl form a band edge, spin–orbit coupling mixes them, which can brighten a weak or forbidden transition, though not one that parity forbids, and can shrink the spread between polarisations.", "The onsets share the error of HSE06's gap. In our tests on 31 oxides and halides of Zn, Cd, Ga, In, Ge, Sn or Sb, HSE06's gap was nearly always narrower than the measured one, by 0.55 eV on average.", "In our tests on five halides of Tl or Pb, HSE06's gap with the coupling was 0.4 to 1.0 eV narrower than the measured one.", "Coordinates of k are in the reciprocal axes of the conventional cell.", "The remaining notes are on the crystal's structure and ground state.", "Without spin–orbit coupling, the gap in r²SCAN+rVV10 of a halide of Tl or Pb is typically about 10% too narrow."], "caution": "Some of these results are doubtful; see the notes after them.", "values": {"refractive_index_at_long_wavelengths": 1.7, "electronic_permittivity": 2.9, "refractive_index_at_589_nm": 1.74, "refractive_index_at_589_nm_by_polarisation": {"across c": 1.75, "along c": 1.71}, "birefringence_at_long_wavelengths": 0.038, "birefringence_at_589_nm": 0.044, "abbe_number": 28, "onset_of_direct_absorption_at_1_per_μm_eV": 3.84, "onset_above_band_gap_eV": 0.14, "onset_of_direct_absorption_at_10_per_μm_eV": 3.92, "direct_absorption_at_589_nm_per_μm": 0, "efficiency_of_an_ideal_solar_cell_0.5_μm_thick_by_direct_absorption_percent": 0.2}, "structure": {"cell": {"a": 7.659, "c": 6.476}, "sites": [["Cs", "1a", 0, 0, 0], ["Tl", "1d", "1/3", "2/3", 0.5], ["Sn", "1f", "2/3", "1/3", 0.5], ["Cl", "6l", 0.4095, 0.0691, 0.7195]], "relaxed_in": "r²SCAN+rVV10", "starting_structure": "a calculated one from the Alexandria database"}, "ground_state": {"method": "r²SCAN+rVV10", "program": "dft", "energy_above_hull_meV_per_atom": 117, "magnetic_order": "none"}, "notes_on_the_results": {"notes": ["Every transition is moved up by 0.69 eV, which makes the least direct gap 3.84 eV, as in HSE06. The band gap in HSE06 is 3.70 eV, and without phonons nothing is absorbed between the two.", "The transition across r²SCAN+rVV10's least direct gap, at a point near k = (0.33, 0.33, 0.36), is weak: its Kane energy 2|p|²/m is 0.15 eV, as a mean over polarisations (0.23 across c and 0.00 along c). The first transition at that point whose mean Kane energy is 1 eV or more lies 2.40 eV higher. But absorption is strong just above that gap, so the transition across the least direct gap doesn't describe the edge.", "Some polarisation reaches 1 per μm at 3.84 eV, but from 4.05 to 4.48 eV none does, and only at 4.49 eV do they all. By axis, it is first reached at 3.84 eV across c and 4.48 eV along c. In between, the strongest absorption falls back to 0.00 per μm, at 4.27 eV.", "Up to 11 eV, the mean ε₂, smoothed by 0.1 eV, has peaks of 0.51 at 3.9 eV, 0.83 at 5.1 eV, 8.7 at 7.3 eV and 3.7 at 9.2 eV.", "A weaker band lies below the main absorption, and the onset at 1 per μm may be either's."]}, "run_times": {"this_property": ["HSE06 single point with band energies (9 atoms, 3×3×3 k-mesh, bands at 6 k-points): 44 s on 16 vCPUs (Intel Xeon).", "r²SCAN+rVV10 single point with independent-particle optics (9 atoms, 80 k-points, 95 bands, k·p interpolation between the k-points): 61 s on 4 vCPUs (Intel Xeon).", "r²SCAN+rVV10 single point with independent-particle optics (9 atoms, 80 k-points, 1 k-point for the optics, 23 empty bands): 45 s on 4 vCPUs (Intel Xeon).", "Together these used 19 vCPU-minutes."]}}